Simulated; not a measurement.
{"material": "amorphous Sc₀.₉Ba₀.₁O₁.₄₅ on GaN", "family": "amorphous insulators on GaN and silicon carbide", "design": {"channel": "GaN", "host": "Sc", "guest": "Ba", "share": 0.1, "nitrogen": 0}, "what": "one periodic stack of amorphous Sc₀.₉Ba₀.₁O₁.₄₅ and GaN(0001), with two interfaces", "formula": "Ba5Ga120Sc40H18N120O74", "method": "Quenched from the melt with the learned potential PET-MAD, and partly relaxed in r²SCAN with the channel's inner planes held. The barriers use this stack's line-up, HSE06 edges for the channel, and dielectric-dependent PBE0 edges for the vibrating glass. The channel is two mirrored halves, whose backs are capped with hydrogen and face each other across a gap.", "check_against_measurements": {"summary": "Barriers for holes were compared with 18 photoemission values from three groups, mostly of simple oxides on GaN. A change of insulator within one group's values was 0.63 eV off, against 1.03 eV for predicting no change, but among the metal oxides alone it was hardly better than predicting no change. Barriers for electrons failed the same check (1.6 eV off, no better than no change), and oxynitrides, the interface's own dipole and the other properties are unchecked.", "properties": {"barrier for holes": {"bar": "missed, with an error in a change of 0.63 eV, where 0.5 was allowed and predicting no change gives 1.03", "least_change_taken_as_resolved": "0.65 eV"}}, "failed": {"barrier for electrons": "an error in a change of 1.63 eV, against a bar of 0.50 and 1.60 for predicting no change"}}, "known_limit": "Against 12 measured cases on GaN and SiC, ten of this method's conduction edges were within about 0.8 eV, as often high as low. MgO's was about 3 eV too low, and that of an oxide of Al and Ti 1.5 eV too high. So a change in the barrier for electrons between insulators was no better than predicting none.", "caveats": ["By our own rule, a cell is partly crystallised if its cations' strongest Bragg peak is over half a perfect crystal's. Glassy ones have 0.15 to 0.4 of it, and some lie between.", "The hybrid's gaps of these glasses can miss those of real films by about 2 eV either way. Silica's is 9.9 eV against a measured 8.9 (Afanas'ev and Stesmans, 2000), and MgO's barriers on GaN are 2.3 eV for holes and 0.1 for electrons, against a measured 1.2 and 2.8 (Supardan and colleagues, 2019)."], "quench_ps": 13.8, "partly_crystallised": false, "strongest_bragg_peak_of_the_cations": 0.45, "barriers_ev": {"electrons": 1.525, "holes": 1.2}, "r2scan_gap_at_one_k_point_ev": 2.316, "largest_force_left_ev_angstrom": 0.147, "structure_from_learned_potential": {"lattice_angstrom": [[9.567, 5.524, 0.0], [-9.567, 5.524, 0.0], [0.0, 0.0, 46.881]], "sites_fractional": [["Ga", 0.0001, 0.5008, 0.5964], ["Ga", 0.1673, 0.8368, 0.5988], ["Ga", 0.9991, 0.9988, 0.5985], ["Ga", 0.1655, 0.3334, 0.5974], ["Ga", 0.332, 0.6658, 0.5987], ["Ga", 0.3322, 0.1645, 0.5986], ["Ga", 0.4985, 0.5007, 0.5977], ["Ga", 0.6633, 0.834, 0.5991], ["Ga", 0.5011, 0.0012, 0.6004], ["Ga", 0.665, 0.3328, 0.5978], ["Ga", 0.8323, 0.668, 0.5974], ["Ga", 0.8318, 0.1661, 0.5975], ["N", 0.1673, 0.6696, 0.5849], ["N", 0.3351, 0.0004, 0.5853], ["N", 0.1658, 0.1653, 0.5849], ["N", 0.3322, 0.4995, 0.5841], ["N", 0.4981, 0.834, 0.5855], ["N", 0.498, 0.3327, 0.5849], ["N", 0.6651, 0.6683, 0.5849], ["N", 0.8315, 0.9982, 0.585], ["N", 0.6655, 0.1666, 0.5846], ["N", 0.8318, 0.5005, 0.5844], ["N", 0.9995, 0.8339, 0.5844], ["N", 0.9991, 0.3333, 0.584], ["Ga", 0.1674, 0.6677, 0.5431], ["Ga", 0.334, 0.0, 0.5435], ["Ga", 0.1667, 0.1663, 0.5432], ["Ga", 0.3333, 0.5001, 0.5429], ["Ga", 0.4998, 0.8338, 0.5436], ["Ga", 0.4996, 0.3331, 0.5431], ["Ga", 0.6664, 0.6672, 0.5431], ["Ga", 0.8331, 0.9994, 0.5433], ["Ga", 0.6661, 0.1662, 0.5431], ["Ga", 0.8329, 0.4999, 0.5428], ["Ga", 0.0003, 0.8336, 0.543], ["Ga", 0.9999, 0.3331, 0.5426], ["N", 0.0, 0.5, 0.5294], ["N", 0.1667, 0.8333, 0.5294], ["N", 0.0, 0.0, 0.5294], ["N", 0.1667, 0.3333, 0.5294], ["N", 0.3333, 0.6667, 0.5294], ["N", 0.3333, 0.1667, 0.5294], ["N", 0.5, 0.5, 0.5294], ["N", 0.6667, 0.8333, 0.5294], ["N", 0.5, 0.0, 0.5294], ["N", 0.6667, 0.3333, 0.5294], ["N", 0.8333, 0.6667, 0.5294], ["N", 0.8333, 0.1667, 0.5294], ["Ga", 0.0, 0.5, 0.4877], ["Ga", 0.1667, 0.8333, 0.4877], ["Ga", 0.0, 0.0, 0.4877], ["Ga", 0.1667, 0.3333, 0.4877], ["Ga", 0.3333, 0.6667, 0.4877], ["Ga", 0.3333, 0.1667, 0.4877], ["Ga", 0.5, 0.5, 0.4877], ["Ga", 0.6667, 0.8333, 0.4877], ["Ga", 0.5, 0.0, 0.4877], ["Ga", 0.6667, 0.3333, 0.4877], ["Ga", 0.8333, 0.6667, 0.4877], ["Ga", 0.8333, 0.1667, 0.4877], ["N", 0.1667, 0.6667, 0.474], ["N", 0.3333, 1.0, 0.474], ["N", 0.1667, 0.1667, 0.474], ["N", 0.3333, 0.5, 0.474], ["N", 0.5, 0.8333, 0.474], ["N", 0.5, 0.3333, 0.474], ["N", 0.6667, 0.6667, 0.474], ["N", 0.8333, 1.0, 0.474], ["N", 0.6667, 0.1667, 0.474], ["N", 0.8333, 0.5, 0.474], ["N", 0.0, 0.8333, 0.474], ["N", 1.0, 0.3333, 0.474], ["Ga", 0.1667, 0.6667, 0.4323], ["Ga", 0.3333, 1.0, 0.4323], ["Ga", 0.1667, 0.1667, 0.4323], ["Ga", 0.3333, 0.5, 0.4323], ["Ga", 0.5, 0.8333, 0.4323], ["Ga", 0.5, 0.3333, 0.4323], ["Ga", 0.6667, 0.6667, 0.4323], ["Ga", 0.8333, 1.0, 0.4323], ["Ga", 0.6667, 0.1667, 0.4323], ["Ga", 0.8333, 0.5, 0.4323], ["Ga", 0.0, 0.8333, 0.4323], ["Ga", 1.0, 0.3333, 0.4323], ["N", 0.0, 0.5, 0.4186], ["N", 0.1667, 0.8333, 0.4186], ["N", 0.0, 0.0, 0.4186], ["N", 0.1667, 0.3333, 0.4186], ["N", 0.3333, 0.6667, 0.4186], ["N", 0.3333, 0.1667, 0.4186], ["N", 0.5, 0.5, 0.4186], ["N", 0.6667, 0.8333, 0.4186], ["N", 0.5, 0.0, 0.4186], ["N", 0.6667, 0.3333, 0.4186], ["N", 0.8333, 0.6667, 0.4186], ["N", 0.8333, 0.1667, 0.4186], ["Ga", 0.0, 0.5, 0.3769], ["Ga", 0.1667, 0.8333, 0.3769], ["Ga", 0.0, 0.0, 0.3769], ["Ga", 0.1667, 0.3333, 0.3769], ["Ga", 0.3333, 0.6667, 0.3769], ["Ga", 0.3333, 0.1667, 0.3769], ["Ga", 0.5, 0.5, 0.3769], ["Ga", 0.6667, 0.8333, 0.3769], ["Ga", 0.5, 0.0, 0.3769], ["Ga", 0.6667, 0.3333, 0.3769], ["Ga", 0.8333, 0.6667, 0.3769], ["Ga", 0.8333, 0.1667, 0.3769], ["N", 0.1667, 0.6667, 0.3632], ["N", 0.3333, 1.0, 0.3632], ["N", 0.1667, 0.1667, 0.3632], ["N", 0.3333, 0.5, 0.3632], ["N", 0.5, 0.8333, 0.3632], ["N", 0.5, 0.3333, 0.3632], ["N", 0.6667, 0.6667, 0.3632], ["N", 0.8333, 1.0, 0.3632], ["N", 0.6667, 0.1667, 0.3632], ["N", 0.8333, 0.5, 0.3632], ["N", 0.0, 0.8333, 0.3632], ["N", 1.0, 0.3333, 0.3632], ["H", 0.3333, 1.0, 0.3415], ["H", 0.1667, 0.1667, 0.3415], ["H", 0.3333, 0.5, 0.3415], ["H", 0.5, 0.8333, 0.3415], ["H", 0.6667, 0.6667, 0.3415], ["H", 0.6667, 0.1667, 0.3415], ["H", 0.8333, 0.5, 0.3415], ["H", 0.0, 0.8333, 0.3415], ["H", 1.0, 0.3333, 0.3415], ["Ga", 0.0037, 0.4975, 0.9982], ["Ga", 0.1715, 0.8322, 0.9961], ["Ga", 0.0044, 0.0015, 0.0004], ["Ga", 0.1676, 0.333, 0.0025], ["Ga", 0.337, 0.6648, 0.9993], ["Ga", 0.3318, 0.1642, 0.0018], ["Ga", 0.5018, 0.5005, 0.9987], ["Ga", 0.6693, 0.8324, 0.0013], ["Ga", 0.5026, 0.9996, 0.0001], ["Ga", 0.665, 0.3285, 0.999], ["Ga", 0.8404, 0.6678, 0.9984], ["Ga", 0.8374, 0.1647, 0.0015], ["N", 0.1687, 0.6643, 0.0119], ["N", 0.3338, 0.9974, 0.0134], ["N", 0.1677, 0.1663, 0.0149], ["N", 0.3375, 0.5011, 0.0139], ["N", 0.5011, 0.8316, 0.0133], ["N", 0.502, 0.3341, 0.013], ["N", 0.6701, 0.6636, 0.013], ["N", 0.8351, 0.9976, 0.0145], ["N", 0.6689, 0.1653, 0.0138], ["N", 0.8352, 0.497, 0.0114], ["N", 0.0073, 0.8343, 0.0127], ["N", 0.0016, 0.3348, 0.0146], ["Ga", 0.1667, 0.6666, 0.0544], ["Ga", 0.3326, 0.9986, 0.055], ["Ga", 0.1665, 0.1662, 0.0561], ["Ga", 0.3346, 0.5009, 0.0555], ["Ga", 0.4999, 0.8331, 0.0553], ["Ga", 0.5008, 0.3341, 0.0551], ["Ga", 0.6673, 0.6657, 0.055], ["Ga", 0.8338, 0.9997, 0.0558], ["Ga", 0.6667, 0.1666, 0.0554], ["Ga", 0.8339, 0.4997, 0.0544], ["Ga", 0.0017, 0.8334, 0.0546], ["Ga", 0.0001, 0.3343, 0.0558], ["N", 0.0, 0.5, 0.0691], ["N", 0.1667, 0.8333, 0.0691], ["N", 0.0, 0.0, 0.0691], ["N", 0.1667, 0.3333, 0.0691], ["N", 0.3333, 0.6667, 0.0691], ["N", 0.3333, 0.1667, 0.0691], ["N", 0.5, 0.5, 0.0691], ["N", 0.6667, 0.8333, 0.0691], ["N", 0.5, 0.0, 0.0691], ["N", 0.6667, 0.3333, 0.0691], ["N", 0.8333, 0.6667, 0.0691], ["N", 0.8333, 0.1667, 0.0691], ["Ga", 0.0, 0.5, 0.1108], ["Ga", 0.1667, 0.8333, 0.1108], ["Ga", 0.0, 0.0, 0.1108], ["Ga", 0.1667, 0.3333, 0.1108], ["Ga", 0.3333, 0.6667, 0.1108], ["Ga", 0.3333, 0.1667, 0.1108], ["Ga", 0.5, 0.5, 0.1108], ["Ga", 0.6667, 0.8333, 0.1108], ["Ga", 0.5, 0.0, 0.1108], ["Ga", 0.6667, 0.3333, 0.1108], ["Ga", 0.8333, 0.6667, 0.1108], ["Ga", 0.8333, 0.1667, 0.1108], ["N", 0.1667, 0.6667, 0.1245], ["N", 0.3333, 1.0, 0.1245], ["N", 0.1667, 0.1667, 0.1245], ["N", 0.3333, 0.5, 0.1245], ["N", 0.5, 0.8333, 0.1245], ["N", 0.5, 0.3333, 0.1245], ["N", 0.6667, 0.6667, 0.1245], ["N", 0.8333, 1.0, 0.1245], ["N", 0.6667, 0.1667, 0.1245], ["N", 0.8333, 0.5, 0.1245], ["N", 0.0, 0.8333, 0.1245], ["N", 1.0, 0.3333, 0.1245], ["Ga", 0.1667, 0.6667, 0.1662], ["Ga", 0.3333, 1.0, 0.1662], ["Ga", 0.1667, 0.1667, 0.1662], ["Ga", 0.3333, 0.5, 0.1662], ["Ga", 0.5, 0.8333, 0.1662], ["Ga", 0.5, 0.3333, 0.1662], ["Ga", 0.6667, 0.6667, 0.1662], ["Ga", 0.8333, 1.0, 0.1662], ["Ga", 0.6667, 0.1667, 0.1662], ["Ga", 0.8333, 0.5, 0.1662], ["Ga", 0.0, 0.8333, 0.1662], ["Ga", 1.0, 0.3333, 0.1662], ["N", 0.0, 0.5, 0.1798], ["N", 0.1667, 0.8333, 0.1798], ["N", 0.0, 0.0, 0.1798], ["N", 0.1667, 0.3333, 0.1798], ["N", 0.3333, 0.6667, 0.1798], ["N", 0.3333, 0.1667, 0.1798], ["N", 0.5, 0.5, 0.1798], ["N", 0.6667, 0.8333, 0.1798], ["N", 0.5, 0.0, 0.1798], ["N", 0.6667, 0.3333, 0.1798], ["N", 0.8333, 0.6667, 0.1798], ["N", 0.8333, 0.1667, 0.1798], ["Ga", 0.0, 0.5, 0.2216], ["Ga", 0.1667, 0.8333, 0.2216], ["Ga", 0.0, 0.0, 0.2216], ["Ga", 0.1667, 0.3333, 0.2216], ["Ga", 0.3333, 0.6667, 0.2216], ["Ga", 0.3333, 0.1667, 0.2216], ["Ga", 0.5, 0.5, 0.2216], ["Ga", 0.6667, 0.8333, 0.2216], ["Ga", 0.5, 0.0, 0.2216], ["Ga", 0.6667, 0.3333, 0.2216], ["Ga", 0.8333, 0.6667, 0.2216], ["Ga", 0.8333, 0.1667, 0.2216], ["N", 0.1667, 0.6667, 0.2352], ["N", 0.3333, 1.0, 0.2352], ["N", 0.1667, 0.1667, 0.2352], ["N", 0.3333, 0.5, 0.2352], ["N", 0.5, 0.8333, 0.2352], ["N", 0.5, 0.3333, 0.2352], ["N", 0.6667, 0.6667, 0.2352], ["N", 0.8333, 1.0, 0.2352], ["N", 0.6667, 0.1667, 0.2352], ["N", 0.8333, 0.5, 0.2352], ["N", 0.0, 0.8333, 0.2352], ["N", 1.0, 0.3333, 0.2352], ["H", 0.3333, 1.0, 0.257], ["H", 0.1667, 0.1667, 0.257], ["H", 0.3333, 0.5, 0.257], ["H", 0.5, 0.8333, 0.257], ["H", 0.6667, 0.6667, 0.257], ["H", 0.6667, 0.1667, 0.257], ["H", 0.8333, 0.5, 0.257], ["H", 0.0, 0.8333, 0.257], ["H", 1.0, 0.3333, 0.257], ["O", 0.0097, 0.2211, 0.7388], ["Sc", 0.0082, 0.6768, 0.6584], ["Sc", 0.6442, 0.9624, 0.8279], ["Sc", 0.8565, 0.3048, 0.8728], ["Sc", 0.8301, 0.3313, 0.6591], ["O", 0.5186, 0.0177, 0.6395], ["O", 0.2702, 0.0559, 0.852], ["O", 0.8971, 0.9826, 0.9096], ["Sc", 0.4662, 0.1458, 0.94], ["O", 0.0082, 0.5603, 0.7916], ["O", 0.1613, 0.3288, 0.6369], ["Sc", 0.8982, 0.8551, 0.7283], ["O", 0.8453, 0.1937, 0.9093], ["O", 0.7919, 0.1165, 0.8529], ["Sc", 0.1739, 0.9984, 0.668], ["Ba", 0.2763, 0.313, 0.8639], ["Sc", 0.6254, 0.6623, 0.8724], ["O", 0.6835, 0.1755, 0.6841], ["O", 0.8279, 0.9983, 0.6851], ["Sc", 0.8347, 0.2085, 0.7196], ["O", 0.0476, 0.3372, 0.7952], ["O", 0.0482, 0.3292, 0.8528], ["O", 0.555, 0.7875, 0.8014], ["O", 0.5338, 0.8343, 0.9078], ["O", 0.9104, 0.4714, 0.8483], ["Sc", 0.4872, 0.6617, 0.6643], ["O", 0.9932, 0.3239, 0.6832], ["O", 0.6722, 0.8213, 0.9616], ["O", 0.6512, 0.5819, 0.7883], ["O", 0.1651, 0.1797, 0.6836], ["O", 0.5392, 0.0144, 0.797], ["Sc", 0.7404, 0.9846, 0.8904], ["O", 0.3189, 0.4818, 0.684], ["Sc", 0.4968, 0.1613, 0.6655], ["O", 0.6246, 0.2349, 0.8678], ["O", 0.7316, 0.8263, 0.7522], ["O", 0.8315, 0.671, 0.6372], ["O", 0.4591, 0.9069, 0.8511], ["Sc", 0.3319, 0.3263, 0.9403], ["Sc", 0.9553, 0.581, 0.7175], ["Sc", 0.5347, 0.6832, 0.9351], ["O", 0.1114, 0.1262, 0.8116], ["Sc", 0.634, 0.9769, 0.6686], ["Sc", 0.3624, 0.8389, 0.9358], ["Sc", 0.1914, 0.329, 0.7168], ["O", 0.4993, 0.4995, 0.6375], ["O", 0.8968, 0.3992, 0.736], ["O", 0.1697, 0.335, 0.9633], ["O", 0.8072, 0.0185, 0.7981], ["Sc", 0.1011, 0.1518, 0.7676], ["O", 0.9975, 0.0135, 0.9611], ["O", 0.654, 0.8312, 0.6395], ["Sc", 0.0341, 0.7417, 0.7753], ["Sc", 0.8407, 0.8401, 0.9424], ["O", 0.4499, 0.2893, 0.9102], ["O", 0.3495, 0.6594, 0.9579], ["O", 0.2249, 0.8866, 0.7937], ["Sc", 0.3354, 0.3294, 0.66], ["O", 0.2418, 0.514, 0.7375], ["O", 0.0087, 0.4817, 0.9562], ["O", 0.8227, 0.4266, 0.9061], ["O", 0.3271, 0.6416, 0.6375], ["Sc", 0.6383, 0.392, 0.8906], ["Sc", 0.4338, 0.0579, 0.8689], ["Ba", 0.5418, 0.5522, 0.7419], ["Sc", 0.1353, 0.962, 0.8209], ["O", 0.3382, 0.0307, 0.6902], ["O", 0.6302, 0.4983, 0.8581], ["O", 0.1268, 0.6792, 0.7429], ["O", 0.1519, 0.8452, 0.6379], ["O", 0.0016, 0.5036, 0.6363], ["O", 0.6511, 0.2981, 0.9588], ["Sc", 0.6298, 0.9385, 0.7659], ["Sc", 0.2999, 0.705, 0.7217], ["O", 0.3855, 0.9957, 0.9089], ["O", 0.483, 0.8046, 0.69], ["O", 0.3286, 0.1701, 0.9621], ["O", 0.2776, 0.2696, 0.7468], ["O", 0.9431, 0.8034, 0.8071], ["Sc", 0.824, 0.8321, 0.662], ["Sc", 0.6641, 0.5009, 0.6632], ["O", 0.6945, 0.6862, 0.9122], ["O", 0.5004, 0.3394, 0.6824], ["O", 0.1953, 0.8179, 0.9574], ["O", 0.4238, 0.5779, 0.8787], ["Sc", 0.0733, 0.494, 0.8274], ["O", 0.8675, 0.6923, 0.9597], ["Sc", 0.9912, 0.1594, 0.661], ["O", 0.3309, 0.1596, 0.6387], ["Sc", 0.1814, 0.4979, 0.9369], ["O", 0.1803, 0.3291, 0.9132], ["O", 0.227, 0.6575, 0.907], ["O", 0.4131, 0.8208, 0.7548], ["Ba", 0.7224, 0.4282, 0.8135], ["O", 0.6671, 0.3359, 0.6375], ["Sc", 0.7457, 0.7788, 0.7958], ["Sc", 0.1628, 0.502, 0.6614], ["O", 0.861, 0.1797, 0.9628], ["O", 0.8789, 0.6772, 0.7414], ["O", 0.6644, 0.665, 0.6839], ["Sc", 0.3634, 0.716, 0.873], ["O", 0.8379, 0.1714, 0.6368], ["O", 0.7039, 0.8495, 0.8556], ["O", 0.1301, 0.6373, 0.6869], ["O", 0.6666, 0.0897, 0.7397], ["Ba", 0.4031, 0.0618, 0.746], ["Sc", 0.0618, 0.4576, 0.7617], ["Sc", 0.3731, 0.8195, 0.802], ["O", 0.9862, 0.8295, 0.6863], ["Ba", 0.0085, 0.6873, 0.9175], ["O", 0.9923, 0.9963, 0.6384], ["Sc", 0.9926, 0.1611, 0.9354], ["Sc", 0.8226, 0.315, 0.9408], ["O", 0.2626, 0.6576, 0.8334], ["Sc", 0.9597, 0.1741, 0.8225], ["O", 0.4941, 0.9999, 0.9608], ["O", 0.8377, 0.506, 0.6809], ["O", 0.4805, 0.4999, 0.9583], ["O", 0.0585, 0.9652, 0.7525]]}, "structure_after_r2scan": {"lattice_angstrom": [[9.567, 5.524, 0.0], [-9.567, 5.524, 0.0], [0.0, 0.0, 46.881]], "sites_fractional": [["Ga", 0.9998, 0.4994, 0.5961], ["Ga", 0.1674, 0.8366, 0.5983], ["Ga", 0.9994, 0.9985, 0.5991], ["Ga", 0.1654, 0.3323, 0.5982], ["Ga", 0.3322, 0.6651, 0.5989], ["Ga", 0.332, 0.1642, 0.5991], ["Ga", 0.4978, 0.4996, 0.5985], ["Ga", 0.6634, 0.8333, 0.5994], ["Ga", 0.5014, 0.0008, 0.6007], ["Ga", 0.6649, 0.3321, 0.5983], ["Ga", 0.8312, 0.6667, 0.5972], ["Ga", 0.8316, 0.1647, 0.5985], ["N", 0.1673, 0.6688, 0.5849], ["N", 0.3359, 0.0007, 0.5854], ["N", 0.1659, 0.1648, 0.5853], ["N", 0.3317, 0.4984, 0.5845], ["N", 0.4983, 0.8338, 0.5856], ["N", 0.498, 0.3323, 0.5853], ["N", 0.6639, 0.6673, 0.585], ["N", 0.8319, 0.9979, 0.5854], ["N", 0.6664, 0.1663, 0.585], ["N", 0.8316, 0.4995, 0.5844], ["N", 0.9988, 0.8335, 0.5844], ["N", 0.9986, 0.3313, 0.5844], ["Ga", 0.1675, 0.6676, 0.5431], ["Ga", 0.3344, 0.0004, 0.5436], ["Ga", 0.1667, 0.1663, 0.5434], ["Ga", 0.3332, 0.4998, 0.5432], ["Ga", 0.4999, 0.8339, 0.5437], ["Ga", 0.4995, 0.3331, 0.5434], ["Ga", 0.666, 0.667, 0.5433], ["Ga", 0.8332, 0.9995, 0.5435], ["Ga", 0.6664, 0.1663, 0.5434], ["Ga", 0.8327, 0.4998, 0.5428], ["Ga", 0.0001, 0.8338, 0.543], ["Ga", 0.9998, 0.3325, 0.5429], ["N", 0.0, 0.5, 0.5294], ["N", 0.1667, 0.8333, 0.5294], ["N", 0.0, 0.0, 0.5294], ["N", 0.1667, 0.3333, 0.5294], ["N", 0.3333, 0.6667, 0.5294], ["N", 0.3333, 0.1667, 0.5294], ["N", 0.5, 0.5, 0.5294], ["N", 0.6667, 0.8333, 0.5294], ["N", 0.5, 0.0, 0.5294], ["N", 0.6667, 0.3333, 0.5294], ["N", 0.8333, 0.6667, 0.5294], ["N", 0.8333, 0.1667, 0.5294], ["Ga", 0.0, 0.5, 0.4877], ["Ga", 0.1667, 0.8333, 0.4877], ["Ga", 0.0, 0.0, 0.4877], ["Ga", 0.1667, 0.3333, 0.4877], ["Ga", 0.3333, 0.6667, 0.4877], ["Ga", 0.3333, 0.1667, 0.4877], ["Ga", 0.5, 0.5, 0.4877], ["Ga", 0.6667, 0.8333, 0.4877], ["Ga", 0.5, 0.0, 0.4877], ["Ga", 0.6667, 0.3333, 0.4877], ["Ga", 0.8333, 0.6667, 0.4877], ["Ga", 0.8333, 0.1667, 0.4877], ["N", 0.1667, 0.6667, 0.474], ["N", 0.3333, 1.0, 0.474], ["N", 0.1667, 0.1667, 0.474], ["N", 0.3333, 0.5, 0.474], ["N", 0.5, 0.8333, 0.474], ["N", 0.5, 0.3333, 0.474], ["N", 0.6667, 0.6667, 0.474], ["N", 0.8333, 1.0, 0.474], ["N", 0.6667, 0.1667, 0.474], ["N", 0.8333, 0.5, 0.474], ["N", 0.0, 0.8333, 0.474], ["N", 1.0, 0.3333, 0.474], ["Ga", 0.1667, 0.6667, 0.4323], ["Ga", 0.3333, 1.0, 0.4323], ["Ga", 0.1667, 0.1667, 0.4323], ["Ga", 0.3333, 0.5, 0.4323], ["Ga", 0.5, 0.8333, 0.4323], ["Ga", 0.5, 0.3333, 0.4323], ["Ga", 0.6667, 0.6667, 0.4323], ["Ga", 0.8333, 1.0, 0.4323], ["Ga", 0.6667, 0.1667, 0.4323], ["Ga", 0.8333, 0.5, 0.4323], ["Ga", 0.0, 0.8333, 0.4323], ["Ga", 1.0, 0.3333, 0.4323], ["N", 0.0, 0.5, 0.4186], ["N", 0.1667, 0.8333, 0.4186], ["N", 0.0, 0.0, 0.4186], ["N", 0.1667, 0.3333, 0.4186], ["N", 0.3333, 0.6667, 0.4186], ["N", 0.3333, 0.1667, 0.4186], ["N", 0.5, 0.5, 0.4186], ["N", 0.6667, 0.8333, 0.4186], ["N", 0.5, 0.0, 0.4186], ["N", 0.6667, 0.3333, 0.4186], ["N", 0.8333, 0.6667, 0.4186], ["N", 0.8333, 0.1667, 0.4186], ["Ga", 0.0, 0.5, 0.3769], ["Ga", 0.1667, 0.8333, 0.3769], ["Ga", 0.0, 0.0, 0.3769], ["Ga", 0.1667, 0.3333, 0.3769], ["Ga", 0.3333, 0.6667, 0.3769], ["Ga", 0.3333, 0.1667, 0.3769], ["Ga", 0.5, 0.5, 0.3769], ["Ga", 0.6667, 0.8333, 0.3769], ["Ga", 0.5, 0.0, 0.3769], ["Ga", 0.6667, 0.3333, 0.3769], ["Ga", 0.8333, 0.6667, 0.3769], ["Ga", 0.8333, 0.1667, 0.3769], ["N", 0.1667, 0.6667, 0.3632], ["N", 0.3333, 1.0, 0.3632], ["N", 0.1667, 0.1667, 0.3632], ["N", 0.3333, 0.5, 0.3632], ["N", 0.5, 0.8333, 0.3632], ["N", 0.5, 0.3333, 0.3632], ["N", 0.6667, 0.6667, 0.3632], ["N", 0.8333, 1.0, 0.3632], ["N", 0.6667, 0.1667, 0.3632], ["N", 0.8333, 0.5, 0.3632], ["N", 0.0, 0.8333, 0.3632], ["N", 1.0, 0.3333, 0.3632], ["H", 0.3333, 1.0, 0.3415], ["H", 0.1667, 0.1667, 0.3415], ["H", 0.3333, 0.5, 0.3415], ["H", 0.5, 0.8333, 0.3415], ["H", 0.6667, 0.6667, 0.3415], ["H", 0.6667, 0.1667, 0.3415], ["H", 0.8333, 0.5, 0.3415], ["H", 0.0, 0.8333, 0.3415], ["H", 1.0, 0.3333, 0.3415], ["Ga", 0.0029, 0.4993, 0.9985], ["Ga", 0.17, 0.8333, 0.9974], ["Ga", 0.0014, 0.0023, 0.9994], ["Ga", 0.1652, 0.3341, 0.0025], ["Ga", 0.3351, 0.6647, 0.9994], ["Ga", 0.3293, 0.1646, 0.0026], ["Ga", 0.4993, 0.5004, 0.9984], ["Ga", 0.666, 0.8313, 0.0008], ["Ga", 0.5013, 0.0016, 0.0011], ["Ga", 0.6638, 0.3307, 0.9992], ["Ga", 0.8388, 0.6702, 0.9983], ["Ga", 0.835, 0.1666, 0.0011], ["N", 0.1678, 0.6647, 0.0126], ["N", 0.3327, 0.999, 0.0142], ["N", 0.1643, 0.1666, 0.0148], ["N", 0.3359, 0.5014, 0.0141], ["N", 0.4993, 0.8322, 0.0134], ["N", 0.5003, 0.3348, 0.0131], ["N", 0.6678, 0.6635, 0.013], ["N", 0.8323, 0.9982, 0.0139], ["N", 0.668, 0.1679, 0.0141], ["N", 0.8344, 0.4992, 0.0115], ["N", 0.0056, 0.8367, 0.0129], ["N", 0.9995, 0.3356, 0.0147], ["Ga", 0.1667, 0.6664, 0.0546], ["Ga", 0.3324, 0.9989, 0.0554], ["Ga", 0.1656, 0.1661, 0.0559], ["Ga", 0.3344, 0.5008, 0.0554], ["Ga", 0.4997, 0.8329, 0.0552], ["Ga", 0.5007, 0.3344, 0.0551], ["Ga", 0.6669, 0.6656, 0.0548], ["Ga", 0.8335, 0.9998, 0.0553], ["Ga", 0.6669, 0.1671, 0.0554], ["Ga", 0.8338, 0.5001, 0.0543], ["Ga", 0.0014, 0.8341, 0.0545], ["Ga", 0.9998, 0.3343, 0.0557], ["N", 0.0, 0.5, 0.0691], ["N", 0.1667, 0.8333, 0.0691], ["N", 0.0, 0.0, 0.0691], ["N", 0.1667, 0.3333, 0.0691], ["N", 0.3333, 0.6667, 0.0691], ["N", 0.3333, 0.1667, 0.0691], ["N", 0.5, 0.5, 0.0691], ["N", 0.6667, 0.8333, 0.0691], ["N", 0.5, 0.0, 0.0691], ["N", 0.6667, 0.3333, 0.0691], ["N", 0.8333, 0.6667, 0.0691], ["N", 0.8333, 0.1667, 0.0691], ["Ga", 0.0, 0.5, 0.1108], ["Ga", 0.1667, 0.8333, 0.1108], ["Ga", 0.0, 0.0, 0.1108], ["Ga", 0.1667, 0.3333, 0.1108], ["Ga", 0.3333, 0.6667, 0.1108], ["Ga", 0.3333, 0.1667, 0.1108], ["Ga", 0.5, 0.5, 0.1108], ["Ga", 0.6667, 0.8333, 0.1108], ["Ga", 0.5, 0.0, 0.1108], ["Ga", 0.6667, 0.3333, 0.1108], ["Ga", 0.8333, 0.6667, 0.1108], ["Ga", 0.8333, 0.1667, 0.1108], ["N", 0.1667, 0.6667, 0.1245], ["N", 0.3333, 1.0, 0.1245], ["N", 0.1667, 0.1667, 0.1245], ["N", 0.3333, 0.5, 0.1245], ["N", 0.5, 0.8333, 0.1245], ["N", 0.5, 0.3333, 0.1245], ["N", 0.6667, 0.6667, 0.1245], ["N", 0.8333, 1.0, 0.1245], ["N", 0.6667, 0.1667, 0.1245], ["N", 0.8333, 0.5, 0.1245], ["N", 0.0, 0.8333, 0.1245], ["N", 1.0, 0.3333, 0.1245], ["Ga", 0.1667, 0.6667, 0.1662], ["Ga", 0.3333, 1.0, 0.1662], ["Ga", 0.1667, 0.1667, 0.1662], ["Ga", 0.3333, 0.5, 0.1662], ["Ga", 0.5, 0.8333, 0.1662], ["Ga", 0.5, 0.3333, 0.1662], ["Ga", 0.6667, 0.6667, 0.1662], ["Ga", 0.8333, 1.0, 0.1662], ["Ga", 0.6667, 0.1667, 0.1662], ["Ga", 0.8333, 0.5, 0.1662], ["Ga", 0.0, 0.8333, 0.1662], ["Ga", 1.0, 0.3333, 0.1662], ["N", 0.0, 0.5, 0.1798], ["N", 0.1667, 0.8333, 0.1798], ["N", 0.0, 0.0, 0.1798], ["N", 0.1667, 0.3333, 0.1798], ["N", 0.3333, 0.6667, 0.1798], ["N", 0.3333, 0.1667, 0.1798], ["N", 0.5, 0.5, 0.1798], ["N", 0.6667, 0.8333, 0.1798], ["N", 0.5, 0.0, 0.1798], ["N", 0.6667, 0.3333, 0.1798], ["N", 0.8333, 0.6667, 0.1798], ["N", 0.8333, 0.1667, 0.1798], ["Ga", 0.0, 0.5, 0.2216], ["Ga", 0.1667, 0.8333, 0.2216], ["Ga", 0.0, 0.0, 0.2216], ["Ga", 0.1667, 0.3333, 0.2216], ["Ga", 0.3333, 0.6667, 0.2216], ["Ga", 0.3333, 0.1667, 0.2216], ["Ga", 0.5, 0.5, 0.2216], ["Ga", 0.6667, 0.8333, 0.2216], ["Ga", 0.5, 0.0, 0.2216], ["Ga", 0.6667, 0.3333, 0.2216], ["Ga", 0.8333, 0.6667, 0.2216], ["Ga", 0.8333, 0.1667, 0.2216], ["N", 0.1667, 0.6667, 0.2352], ["N", 0.3333, 1.0, 0.2352], ["N", 0.1667, 0.1667, 0.2352], ["N", 0.3333, 0.5, 0.2352], ["N", 0.5, 0.8333, 0.2352], ["N", 0.5, 0.3333, 0.2352], ["N", 0.6667, 0.6667, 0.2352], ["N", 0.8333, 1.0, 0.2352], ["N", 0.6667, 0.1667, 0.2352], ["N", 0.8333, 0.5, 0.2352], ["N", 0.0, 0.8333, 0.2352], ["N", 1.0, 0.3333, 0.2352], ["H", 0.3333, 1.0, 0.257], ["H", 0.1667, 0.1667, 0.257], ["H", 0.3333, 0.5, 0.257], ["H", 0.5, 0.8333, 0.257], ["H", 0.6667, 0.6667, 0.257], ["H", 0.6667, 0.1667, 0.257], ["H", 0.8333, 0.5, 0.257], ["H", 0.0, 0.8333, 0.257], ["H", 1.0, 0.3333, 0.257], ["O", 0.0016, 0.2615, 0.7408], ["Sc", 0.0066, 0.6726, 0.6567], ["Sc", 0.6277, 0.9716, 0.8291], ["Sc", 0.8484, 0.325, 0.8721], ["Sc", 0.8314, 0.3328, 0.6593], ["O", 0.5213, 0.0182, 0.6398], ["O", 0.2657, 0.0726, 0.8535], ["O", 0.8679, 0.984, 0.9096], ["Sc", 0.4625, 0.1512, 0.9412], ["O", 0.0881, 0.6272, 0.7893], ["O", 0.1597, 0.3267, 0.6378], ["Sc", 0.8862, 0.8857, 0.7283], ["O", 0.8383, 0.2092, 0.9088], ["O", 0.783, 0.1339, 0.8529], ["Sc", 0.1694, 0.9936, 0.6671], ["Ba", 0.2765, 0.3325, 0.8641], ["Sc", 0.6219, 0.6714, 0.8727], ["O", 0.6855, 0.1781, 0.6853], ["O", 0.8338, 0.9877, 0.6868], ["Sc", 0.8264, 0.2557, 0.7225], ["O", 0.043, 0.356, 0.7961], ["O", 0.0466, 0.3537, 0.854], ["O", 0.5439, 0.8012, 0.8004], ["O", 0.5307, 0.8439, 0.9117], ["O", 0.8974, 0.4782, 0.8426], ["Sc", 0.4887, 0.6639, 0.6648], ["O", 0.9957, 0.3284, 0.6841], ["O", 0.6604, 0.8105, 0.9615], ["O", 0.6466, 0.609, 0.7918], ["O", 0.1635, 0.1821, 0.6856], ["O", 0.5163, 0.0176, 0.8003], ["Sc", 0.7154, 0.9988, 0.8902], ["O", 0.3188, 0.4847, 0.6844], ["Sc", 0.4948, 0.1582, 0.6658], ["O", 0.6225, 0.2557, 0.8715], ["O", 0.7275, 0.8583, 0.7532], ["O", 0.828, 0.6662, 0.6369], ["O", 0.4866, 0.9417, 0.8615], ["Sc", 0.3182, 0.3215, 0.9407], ["Sc", 0.9619, 0.6328, 0.7164], ["Sc", 0.5223, 0.6731, 0.9332], ["O", 0.1064, 0.152, 0.8135], ["Sc", 0.6429, 0.9826, 0.6683], ["Sc", 0.3633, 0.8449, 0.9377], ["Sc", 0.1804, 0.347, 0.7164], ["O", 0.4971, 0.4971, 0.6382], ["O", 0.9062, 0.4517, 0.7378], ["O", 0.1634, 0.3388, 0.9636], ["O", 0.7978, 0.0369, 0.7997], ["Sc", 0.0869, 0.1845, 0.7699], ["O", 0.9865, 0.0147, 0.9603], ["O", 0.6567, 0.8326, 0.6397], ["Sc", 0.0417, 0.7767, 0.7741], ["Sc", 0.8279, 0.8394, 0.9412], ["O", 0.4422, 0.2893, 0.9114], ["O", 0.3448, 0.6581, 0.9584], ["O", 0.2269, 0.9265, 0.7921], ["Sc", 0.3339, 0.3281, 0.6615], ["O", 0.2332, 0.5447, 0.7351], ["O", 0.0082, 0.4886, 0.9569], ["O", 0.8277, 0.449, 0.9058], ["O", 0.3286, 0.6428, 0.6376], ["Sc", 0.6339, 0.4139, 0.8944], ["Sc", 0.4305, 0.0808, 0.8726], ["Ba", 0.5047, 0.6014, 0.7502], ["Sc", 0.1362, 0.99, 0.821], ["O", 0.3326, 0.0239, 0.6898], ["O", 0.5999, 0.4935, 0.8596], ["O", 0.1452, 0.7666, 0.7365], ["O", 0.1514, 0.8451, 0.6373], ["O", 0.0009, 0.4996, 0.636], ["O", 0.6498, 0.3072, 0.959], ["Sc", 0.6245, 0.9707, 0.7672], ["Sc", 0.2965, 0.7401, 0.7179], ["O", 0.3753, 0.9996, 0.9113], ["O", 0.4873, 0.8129, 0.6896], ["O", 0.3215, 0.1702, 0.9631], ["O", 0.2649, 0.3004, 0.7491], ["O", 0.9473, 0.8294, 0.8073], ["Sc", 0.8238, 0.8261, 0.662], ["Sc", 0.6623, 0.498, 0.6643], ["O", 0.6908, 0.6739, 0.9118], ["O", 0.4981, 0.3332, 0.6826], ["O", 0.1946, 0.8205, 0.9593], ["O", 0.4281, 0.594, 0.8875], ["Sc", 0.0807, 0.5196, 0.8276], ["O", 0.8651, 0.6996, 0.96], ["Sc", 0.9914, 0.1581, 0.6629], ["O", 0.3286, 0.1584, 0.6393], ["Sc", 0.1765, 0.5012, 0.9365], ["O", 0.169, 0.327, 0.9133], ["O", 0.2254, 0.6678, 0.9083], ["O", 0.4146, 0.8397, 0.7536], ["Ba", 0.6843, 0.428, 0.8148], ["O", 0.6671, 0.3344, 0.638], ["Sc", 0.7514, 0.8096, 0.7961], ["Sc", 0.1641, 0.505, 0.6613], ["O", 0.8531, 0.1875, 0.9625], ["O", 0.8809, 0.7138, 0.7432], ["O", 0.6627, 0.6647, 0.6836], ["Sc", 0.3712, 0.738, 0.8763], ["O", 0.8347, 0.1655, 0.6383], ["O", 0.6864, 0.8571, 0.8563], ["O", 0.1324, 0.6443, 0.6855], ["O", 0.6701, 0.1399, 0.7458], ["Ba", 0.355, 0.0723, 0.7444], ["Sc", 0.0657, 0.4749, 0.7616], ["Sc", 0.3526, 0.8222, 0.7976], ["O", 0.9854, 0.8184, 0.6857], ["Ba", 0.0161, 0.7061, 0.9185], ["O", 0.9943, 0.997, 0.6391], ["Sc", 0.9767, 0.1615, 0.9342], ["Sc", 0.8221, 0.3294, 0.9403], ["O", 0.2721, 0.6863, 0.8371], ["Sc", 0.9504, 0.195, 0.8246], ["O", 0.4935, 0.0076, 0.9622], ["O", 0.8399, 0.5071, 0.6812], ["O", 0.4717, 0.4946, 0.9583], ["O", 0.0468, 0.0033, 0.7524]]}, "definitions": "The barrier for holes is the channel's valence edge less the insulator's, and that for electrons is the insulator's conduction edge less the channel's. By our own rule, the glass's valence edge passes over one filled level for every 20 anions, which in oxides usually puts it 0.2 to 0.7 eV under the highest, and with nitrogen can put it further. Its conduction edge passes over up to as many empty levels that are spread over fewer than ten atoms.", "run_times": ["r²SCAN and HSE06 on the channel's crystal (4 atoms): 11 s on 16 vCPUs (Intel Xeon).", "melt, quench and vibrations of the glass with PET-MAD, 6 runs (103 atoms): 1,893 to 2,039 s each on 4 vCPUs (AMD EPYC).", "r²SCAN relaxation of the glass in the DFT code, 6 runs (103 atoms): 103 to 408 s each on 16 vCPUs (AMD EPYC).", "levels of the glass in the DFT code, once with HSE06 and twice with dielectric-dependent PBE0, 6 runs (103 atoms): 281 to 485 s each on 16 vCPUs (AMD EPYC).", "melt and quench of the insulator on the channel with PET-MAD, 10 runs (287 atoms): 832 to 2,219 s each on 16 vCPUs (AMD EPYC, Intel Xeon).", "r²SCAN relaxation of the stack in the DFT code, 10 runs (377 atoms): 445 to 1,213 s each on 16 vCPUs (AMD EPYC, Intel Xeon)."]}